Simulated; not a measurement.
{"material": "amorphous Si₀.₉Pr₀.₁O₁.₉₅ on GaN", "family": "amorphous insulators on GaN and silicon carbide", "design": {"channel": "GaN", "host": "Si", "guest": "Pr", "share": 0.1, "nitrogen": 0}, "what": "one cell of amorphous Si₀.₉Pr₀.₁O₁.₉₅", "formula": "Pr4O76Si35", "method": "Quenched from the melt with the learned potential PET-MAD, which also gave the vibrations, and relaxed with its cell in r²SCAN (our DFT code). The gap with vibrations is from one snapshot, so its difference from the gap at rest is noisy. A gap is at Γ. It passes over one filled level for every 20 anions, and up to as many empty ones that are spread over fewer than ten atoms. The optical permittivity is from r²SCAN in VASP.", "check_against_measurements": {"summary": "Barriers for holes were compared with 18 photoemission values from three groups, mostly of simple oxides on GaN. A change of insulator within one group's values was 0.63 eV off, against 1.03 eV for predicting no change, but among the metal oxides alone it was hardly better than predicting no change. Barriers for electrons failed the same check (1.6 eV off, no better than no change), and oxynitrides, the interface's own dipole and the other properties are unchecked.", "properties": {"barrier for holes": {"bar": "missed, with an error in a change of 0.63 eV, where 0.5 was allowed and predicting no change gives 1.03", "least_change_taken_as_resolved": "0.65 eV"}}, "failed": {"barrier for electrons": "an error in a change of 1.63 eV, against a bar of 0.50 and 1.60 for predicting no change"}}, "known_limit": "Against 12 measured cases on GaN and SiC, ten of this method's conduction edges were within about 0.8 eV, as often high as low. MgO's was about 3 eV too low, and that of an oxide of Al and Ti 1.5 eV too high. So a change in the barrier for electrons between insulators was no better than predicting none. Where our DFT code holds a lanthanide's 4f shell in the core, it uses pslibrary's PAW files with an added f projector. That projector was set by agreement with VASP, so a repeat in VASP isn't wholly independent.", "caveats": ["The learned potential treated Pr as La. DFT has Pr with its 4f shell in the core, so the edges leave out any 4f levels.", "By our own rule, a cell is partly crystallised if its cations' strongest Bragg peak is over half a perfect crystal's. Glassy ones have 0.15 to 0.4 of it, and some lie between.", "The hybrid's gaps of these glasses can miss those of real films by about 2 eV either way. Silica's is 9.9 eV against a measured 8.9 (Afanas'ev and Stesmans, 2000), and MgO's barriers on GaN are 2.3 eV for holes and 0.1 for electrons, against a measured 1.2 and 2.8 (Supardan and colleagues, 2019)."], "quench_ps": 13.8, "partly_crystallised": false, "density_g_cm3": 2.738, "optical_permittivity_zz": 2.367, "gap_ev": {"r2scan": 5.262, "hse06": 6.355, "dielectric_dependent_pbe0": 8.854, "dielectric_dependent_pbe0_with_vibrations": 8.711}, "cations": {"Pr": {"anions_around": 7.0, "median_bond_angstrom": 2.549}, "Si": {"anions_around": 4.0, "median_bond_angstrom": 1.62}}, "largest_force_left_ev_angstrom": 0.059, "structure_from_learned_potential": {"lattice_angstrom": [[11.911, 0.0, 0.0], [0.0, 11.911, 0.0], [0.0, 0.0, 11.911]], "sites_fractional": [["O", 0.5506, 0.4738, 0.9111], ["Si", 0.7974, 0.9718, 0.0268], ["Si", 0.1827, 0.21, 0.5954], ["O", 0.9751, 0.9688, 0.2525], ["O", 0.8824, 0.3097, 0.0372], ["O", 0.7122, 0.1581, 0.5279], ["O", 0.5433, 0.7205, 0.404], ["Si", 0.9428, 0.3209, 0.1564], ["O", 0.401, 0.5517, 0.1935], ["O", 0.4195, 0.1033, 0.3473], ["O", 0.5887, 0.1058, 0.8434], ["O", 0.0194, 0.0901, 0.4277], ["O", 0.2697, 0.7445, 0.6907], ["O", 0.6089, 0.8785, 0.8335], ["O", 0.3677, 0.7557, 0.1333], ["Si", 0.8929, 0.4652, 0.6036], ["O", 0.4215, 0.307, 0.4445], ["O", 0.2183, 0.2189, 0.1057], ["O", 0.985, 0.6976, 0.0158], ["O", 0.8122, 0.9192, 0.8987], ["Si", 0.1735, 0.3025, 0.2026], ["Si", 0.0033, 0.9611, 0.3853], ["Si", 0.6683, 0.156, 0.9384], ["O", 0.7582, 0.4021, 0.886], ["Si", 0.8462, 0.3017, 0.9091], ["O", 0.27, 0.1505, 0.504], ["Si", 0.19, 0.1107, 0.0249], ["Si", 0.8643, 0.6813, 0.701], ["Si", 0.2654, 0.4039, 0.7453], ["O", 0.7186, 0.7294, 0.9599], ["O", 0.3807, 0.9178, 0.4569], ["O", 0.7624, 0.7561, 0.744], ["O", 0.2839, 0.3716, 0.2401], ["O", 0.0784, 0.2716, 0.5304], ["O", 0.3047, 0.0474, 0.987], ["Pr", 0.7146, 0.5174, 0.264], ["O", 0.4693, 0.9097, 0.0215], ["O", 0.8198, 0.5586, 0.6709], ["O", 0.9619, 0.6933, 0.7891], ["Si", 0.5562, 0.9909, 0.78], ["O", 0.8826, 0.4147, 0.2315], ["Si", 0.0257, 0.6476, 0.9011], ["O", 0.1593, 0.3842, 0.8258], ["O", 0.2639, 0.2998, 0.658], ["Pr", 0.0004, 0.0352, 0.795], ["O", 0.4791, 0.9143, 0.246], ["O", 0.9175, 0.0301, 0.0448], ["O", 0.7732, 0.8753, 0.1157], ["Si", 0.7664, 0.275, 0.4816], ["Si", 0.6035, 0.0723, 0.5398], ["Si", 0.6505, 0.4071, 0.9739], ["Pr", 0.2305, 0.9357, 0.5694], ["O", 0.9505, 0.5245, 0.4956], ["O", 0.0013, 0.4436, 0.6827], ["O", 0.3519, 0.6398, 0.5171], ["Si", 0.2081, 0.788, 0.8104], ["O", 0.5899, 0.996, 0.4277], ["Si", 0.25, 0.6355, 0.608], ["Si", 0.726, 0.8179, 0.8582], ["O", 0.9183, 0.7329, 0.5758], ["O", 0.1937, 0.6144, 0.1315], ["O", 0.6203, 0.2711, 0.9881], ["O", 0.2952, 0.8361, 0.9023], ["O", 0.7448, 0.6269, 0.4247], ["O", 0.129, 0.8876, 0.7644], ["Si", 0.3969, 0.175, 0.4599], ["Si", 0.8479, 0.8663, 0.5522], ["O", 0.8842, 0.2581, 0.4113], ["O", 0.3629, 0.5838, 0.9808], ["O", 0.8875, 0.908, 0.4319], ["O", 0.1283, 0.6536, 0.5487], ["O", 0.4224, 0.9785, 0.8059], ["Si", 0.7216, 0.7496, 0.0966], ["O", 0.1374, 0.1035, 0.6637], ["Si", 0.5247, 0.3756, 0.393], ["O", 0.1105, 0.1284, 0.919], ["Si", 0.0068, 0.6493, 0.4837], ["O", 0.0713, 0.3756, 0.1441], ["O", 0.1122, 0.2619, 0.3202], ["Si", 0.9944, 0.0582, 0.1542], ["O", 0.0027, 0.5113, 0.9001], ["O", 0.5098, 0.3746, 0.2571], ["O", 0.6583, 0.3367, 0.4136], ["O", 0.1221, 0.0357, 0.1178], ["O", 0.6736, 0.4608, 0.092], ["Si", 0.3238, 0.6296, 0.1077], ["O", 0.9584, 0.1866, 0.1919], ["O", 0.5783, 0.6483, 0.5847], ["Si", 0.4196, 0.4654, 0.9437], ["O", 0.4874, 0.1425, 0.5563], ["Si", 0.4, 0.4168, 0.184], ["O", 0.8085, 0.3616, 0.5793], ["O", 0.8839, 0.9427, 0.6539], ["O", 0.1545, 0.6769, 0.8664], ["O", 0.5092, 0.5029, 0.4336], ["O", 0.6954, 0.0619, 0.0328], ["Si", 0.4781, 0.8338, 0.1363], ["Si", 0.4657, 0.9719, 0.3677], ["Si", 0.0304, 0.4133, 0.811], ["Si", 0.0198, 0.2234, 0.4154], ["O", 0.6054, 0.999, 0.654], ["Pr", 0.0102, 0.6047, 0.1801], ["O", 0.7201, 0.8218, 0.5344], ["O", 0.7953, 0.6613, 0.1645], ["O", 0.4071, 0.3814, 0.0527], ["O", 0.9561, 0.3018, 0.8314], ["O", 0.7912, 0.1804, 0.8791], ["O", 0.256, 0.519, 0.674], ["Si", 0.4832, 0.6267, 0.4871], ["Si", 0.3722, 0.9439, 0.9316], ["O", 0.369, 0.4105, 0.8296], ["O", 0.1094, 0.8965, 0.4352], ["Si", 0.6604, 0.7094, 0.4857], ["O", 0.5905, 0.7556, 0.1369], ["O", 0.009, 0.6845, 0.3576]]}, "structure_after_r2scan": {"lattice_angstrom": [[11.77, 0.07, 0.15], [0.07, 12.014, -0.323], [0.15, -0.323, 11.857]], "sites_fractional": [["O", 0.5562, 0.462, 0.902], ["Si", 0.7975, 0.9703, 0.0296], ["Si", 0.1738, 0.208, 0.6008], ["O", 0.9704, 0.9704, 0.252], ["O", 0.8823, 0.3075, 0.0447], ["O", 0.712, 0.1597, 0.5311], ["O", 0.5564, 0.7047, 0.3907], ["Si", 0.935, 0.3209, 0.1675], ["O", 0.4007, 0.5518, 0.1942], ["O", 0.4194, 0.099, 0.3496], ["O", 0.5975, 0.1083, 0.8441], ["O", 0.0218, 0.0884, 0.428], ["O", 0.2697, 0.7431, 0.6822], ["O", 0.6104, 0.8855, 0.8348], ["O", 0.3616, 0.7531, 0.1349], ["Si", 0.8892, 0.4631, 0.607], ["O", 0.4191, 0.3053, 0.4429], ["O", 0.2177, 0.2231, 0.1067], ["O", 0.9871, 0.72, 0.0225], ["O", 0.8158, 0.9171, 0.8987], ["Si", 0.1714, 0.3059, 0.2087], ["Si", 0.0073, 0.9594, 0.3818], ["Si", 0.679, 0.1561, 0.9395], ["O", 0.77, 0.3961, 0.8854], ["Si", 0.858, 0.2985, 0.9138], ["O", 0.2673, 0.1493, 0.5081], ["Si", 0.1898, 0.1108, 0.029], ["Si", 0.8623, 0.6832, 0.699], ["Si", 0.2657, 0.4133, 0.7431], ["O", 0.7217, 0.7304, 0.9523], ["O", 0.3881, 0.9179, 0.4618], ["O", 0.7568, 0.7616, 0.7345], ["O", 0.2822, 0.377, 0.2425], ["O", 0.0714, 0.2696, 0.5372], ["O", 0.3073, 0.0463, 0.9925], ["Pr", 0.701, 0.5278, 0.2645], ["O", 0.4664, 0.9017, 0.0209], ["O", 0.8144, 0.5619, 0.6716], ["O", 0.9519, 0.7004, 0.7945], ["Si", 0.5591, 0.994, 0.7798], ["O", 0.8663, 0.4165, 0.2403], ["Si", 0.0196, 0.6617, 0.9045], ["O", 0.161, 0.4242, 0.8313], ["O", 0.2499, 0.299, 0.6679], ["Pr", 0.9955, 0.0334, 0.7997], ["O", 0.48, 0.9099, 0.2455], ["O", 0.9193, 0.0256, 0.0481], ["O", 0.7639, 0.8772, 0.1144], ["Si", 0.7632, 0.2733, 0.4815], ["Si", 0.6035, 0.0748, 0.5404], ["Si", 0.6566, 0.4068, 0.9706], ["Pr", 0.2268, 0.9359, 0.5673], ["O", 0.9543, 0.5129, 0.4994], ["O", 0.9922, 0.4445, 0.692], ["O", 0.352, 0.6389, 0.5016], ["Si", 0.2063, 0.7893, 0.8041], ["O", 0.5941, 0.9979, 0.4246], ["Si", 0.2526, 0.6313, 0.5985], ["Si", 0.7256, 0.8199, 0.8559], ["O", 0.9202, 0.7284, 0.5747], ["O", 0.1917, 0.6059, 0.1281], ["O", 0.6325, 0.2734, 0.9914], ["O", 0.2953, 0.8362, 0.8954], ["O", 0.7566, 0.6214, 0.4334], ["O", 0.1275, 0.8884, 0.762], ["Si", 0.3955, 0.1755, 0.4633], ["Si", 0.8514, 0.8622, 0.5508], ["O", 0.8834, 0.2544, 0.4107], ["O", 0.369, 0.5804, 0.9802], ["O", 0.8956, 0.9005, 0.4317], ["O", 0.1284, 0.6432, 0.5447], ["O", 0.4245, 0.9813, 0.809], ["Si", 0.7203, 0.7489, 0.0915], ["O", 0.1288, 0.1018, 0.6641], ["Si", 0.5243, 0.3689, 0.3889], ["O", 0.1095, 0.1245, 0.9257], ["Si", 0.006, 0.636, 0.4814], ["O", 0.0642, 0.3771, 0.1593], ["O", 0.1139, 0.26, 0.3249], ["Si", 0.9927, 0.0594, 0.1585], ["O", 0.9888, 0.5278, 0.9109], ["O", 0.5087, 0.372, 0.2526], ["O", 0.6568, 0.3274, 0.4094], ["O", 0.1241, 0.0404, 0.1246], ["O", 0.6701, 0.4731, 0.0859], ["Si", 0.323, 0.6257, 0.1084], ["O", 0.9527, 0.1882, 0.1976], ["O", 0.5724, 0.6598, 0.581], ["Si", 0.4236, 0.4603, 0.9389], ["O", 0.4863, 0.148, 0.5588], ["Si", 0.3993, 0.4173, 0.1816], ["O", 0.8022, 0.3622, 0.5816], ["O", 0.886, 0.9402, 0.6546], ["O", 0.149, 0.682, 0.8581], ["O", 0.5174, 0.4978, 0.4325], ["O", 0.6994, 0.0662, 0.0338], ["Si", 0.4736, 0.8287, 0.1331], ["Si", 0.4684, 0.971, 0.3688], ["Si", 0.0273, 0.428, 0.8199], ["Si", 0.0193, 0.2204, 0.4182], ["O", 0.6032, 0.0014, 0.6509], ["Pr", 0.0034, 0.6029, 0.1709], ["O", 0.7213, 0.824, 0.5292], ["O", 0.7917, 0.6645, 0.1626], ["O", 0.4078, 0.3807, 0.0477], ["O", 0.9752, 0.307, 0.8437], ["O", 0.8071, 0.1752, 0.8793], ["O", 0.2694, 0.5175, 0.6616], ["Si", 0.4865, 0.6255, 0.4787], ["Si", 0.3733, 0.9412, 0.9317], ["O", 0.3728, 0.4082, 0.8222], ["O", 0.1176, 0.8964, 0.4223], ["Si", 0.6654, 0.7079, 0.4854], ["O", 0.5861, 0.7486, 0.1283], ["O", 0.0087, 0.6676, 0.3557]]}, "run_times": ["r²SCAN and HSE06 on the channel's crystal in our DFT code (4 atoms): 11 s on 16 vCPUs (Intel Xeon).", "melt, quench and vibrations of the glass with PET-MAD, 6 runs (115 atoms): 2,128 to 2,393 s each on 4 vCPUs (AMD EPYC).", "r²SCAN relaxation of the glass in our DFT code, 6 runs (115 atoms): 228 to 1,319 s each on 16 vCPUs (Intel Xeon).", "levels of the glass in our DFT code, once with HSE06 and twice with dielectric-dependent PBE0, 6 runs (115 atoms): 410 to 557 s each on 16 vCPUs (Intel Xeon).", "melt and quench of the insulator on the channel with PET-MAD, 10 runs (295 atoms): 1,626 to 1,943 s each on 16 vCPUs (AMD EPYC, Intel Xeon).", "r²SCAN relaxation of the stack in our DFT code, 10 runs (385 atoms): 667 to 1,728 s each on 16 vCPUs (Intel Xeon)."]}